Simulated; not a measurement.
{"formula": "SrIrGa2", "space_group": "Pmmn", "property": "electric field gradients and quadrupole couplings", "method": {"name": "r²SCAN", "program": "dft", "known_error": "These runs use's own PAW data, which differ from the ground state's."}, "notes": ["The gradients are for atoms at rest. Vzz is the tensor's principal value of largest size. A coupling is the size of eQVzz/h, for the isotope's tabulated quadrupole moment Q (Stone, IAEA, INDC(NDS)-0833, 2021).", "Spin–orbit coupling is left out, which can move the gradients at and beside Ir. In our tests it moved some heavy elements' by next to nothing, and Bi's in Bi₂Se₃ by over half."], "caution": "Some of these results are doubtful; see the notes after them.", "structure": {"origin_choice": 2, "cell": {"a": 4.244, "b": 6.67, "c": 6.134}, "sites": [["Sr", "2a", 0.25, 0.25, 0.0996], ["Ir", "2b", 0.25, 0.75, 0.3542], ["Ga", "4e", 0.25, 0.0413, 0.6213]], "relaxed_in": "r²SCAN", "starting_structure": "a calculated one from the Alexandria database"}, "values": {"sites": {"Sr": {"Vzz_1e21_V_per_m2": 1.95, "asymmetry": 0.74, "isotope": "87Sr", "quadrupole_coupling_size_MHz": 14.4, "highest_NQR_line_MHz": 2.29}, "Ir": {"Vzz_1e21_V_per_m2": 6.74, "asymmetry": 0.28, "Vzz_axis": "along c", "isotope": "191Ir", "quadrupole_coupling_size_MHz": 133, "highest_NQR_line_MHz": 67.4}, "Ga": {"Vzz_1e21_V_per_m2": 12.0, "asymmetry": 0.08, "isotope": "69Ga", "quadrupole_coupling_size_MHz": 49.5, "highest_NQR_line_MHz": 24.8}}}, "ground_state": {"method": "r²SCAN", "program": "dft", "energy_above_hull_meV_per_atom": 46, "magnetic_order": "none"}, "notes_on_the_results": {"notes": ["By Löwdin's projections in the DFT code, Ir's d orbitals hold 8.12 electrons, and dxy + dx²−y² − (dxz + dyz)/2 − dz² is −0.14, with z along the axis of Vzz. These counts move charge from anions to cations, so they compare only between sites with like neighbours, and to about 0.03 electron. A positive imbalance makes Vzz more positive, but uneven p orbitals, which aren't counted, often outweigh it.", "The gradient at Ir is less sure than the known error says.", "At Sr and Ga, a coarser mesh of k-points may change the gradient by up to a quarter, or by 0.04 × 10²¹ V/m² where it is small.", "The remaining notes are on the crystal's structure and ground state.", "Another structure of this formula, one built by analogy with a form of SrIrIn₂, in space group Cmcm, lies 18 meV per atom below the crystal."]}, "run_times": {"this_property": ["r²SCAN single point with electric field gradients (8 atoms, 2,268 k-points): 60 s on 4 vCPUs (Intel Xeon).", "r²SCAN single point with electric field gradients on a coarser k-mesh as a check (8 atoms, 1,078 k-points): 36 s on 4 vCPUs (Intel Xeon).", "r²SCAN single point (8 atoms, 480 k-points): 57 s on 4 vCPUs (Intel Xeon).", "Together these used 10 vCPU-minutes."]}}